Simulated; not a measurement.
{"formula": "VNi4Cu3", "space_group": "I4/mmm", "property": "plasma frequency and Fermi velocity", "method": {"name": "r²SCAN", "program": "The DFT code and BoltzTraP2 26.3.1", "known_error": "In our tests on 28 metals, its plasma frequencies missed the measured ones by 13% in the median and were mostly too high, most of all in the magnets Fe and FeSn, at 1.7 and 2.6 times the measured."}, "notes": ["BoltzTraP2 interpolated the bands from 525 irreducible k-points. The sums over the Fermi surface are at 300 K, without spin–orbit coupling. The plasma frequency is Drude's, unscreened. All electrons are taken to have one mean free path λ, which isn't calculated. Correlations that make electrons heavier are left out."], "values": {"plasma_frequency_eV": 3.48, "rms_fermi_velocity_1e5_m_per_s": 2.5, "resistivity_times_mean_free_path_1e-16_ohm_m2": 11.7, "lowest_plasma_frequency_eV": 3.43, "highest_plasma_frequency_eV": 3.57, "resistivity_times_mean_free_path_along_best_axis_1e-16_ohm_m2": 11.4, "resistivity_times_mean_free_path_along_worst_axis_1e-16_ohm_m2": 12.4}, "structure": {"cell": {"a": 3.601, "c": 13.634}, "sites": [["V", "2a", 0, 0, 0], ["Ni", "8g", 0, 0.5, 0.1218], ["Cu", "2b", 0, 0, 0.5], ["Cu", "4e", 0, 0, 0.2523]], "relaxed_in": "r²SCAN", "starting_structure": "a calculated one from the Alexandria database"}, "ground_state": {"method": "r²SCAN", "program": "dft", "energy_above_hull_meV_per_atom": 75, "magnetic_order": "none"}, "notes_on_the_results": {"notes": ["The plasma frequency is 3.43 eV in the ab plane and 3.57 along c, with a root mean square of 3.48. On their own k-mesh, these sums have 0.82 states per eV and atom at the Fermi level.", "The resistivity times λ is 11.4 × 10⁻¹⁶ Ω m² in the ab plane and 12.4 along c, with a harmonic mean of 11.7."]}, "run_times": {"this_property": ["r²SCAN single point with band energies, 2 runs (8 atoms, 512 k-points): 14 s (bands at 87 k-points) and 19 s (bands at 212 k-points) on 4 vCPUs (AMD EPYC).", "r²SCAN single point with band energies, 3 runs (8 atoms, 512 k-points): from 9 s to 12 s (both of those: bands at 320 k-points) on 16 vCPUs (AMD EPYC), summing to 31 s.", "BoltzTraP2, band interpolation and Boltzmann transport, 3 runs (8 atoms, 6 bands): from 3 s (87 irreducible k-points) to 5 s (525 irreducible k-points) on 4 vCPUs (Intel Xeon), summing to 12 s.", "Together these used 11 vCPU-minutes."]}}